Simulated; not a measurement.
{"formula": "Ba8PdAg2Au", "space_group": "P2/m", "property": "orbital make-up of the electronic states", "method": {"name": "r²SCAN, with Löwdin's projections of the states", "program": "our DFT code", "known_error": "In our tests on 61 crystals, our DFT code and VASP agreed within 0.05 eV on a centre and 1 point on a share nine times in ten, but another choice of orbitals often changes a share by 10 to 60% of itself, and typically moves a centre by 0.1 eV, or by 0.3 for an early metal's d and 0.7 for a metal's p."}, "notes": ["Our DFT code projects the states on free atoms' orbitals, made orthogonal by Löwdin's method, and our own script averages over energy, so counts and shares are approximate.", "A shell's centre is the mean energy of the middle 80% of its filled states, over all its element's atoms, and its marks are the means around their 10% and 90% points. Its count includes its share of the bonds, so a formally empty shell has one too.", "Energies are from the Fermi level, and states are counted down to −12 eV, or −17 for Ba 5p. A shell may have gaps between its marks, so its centre is a mean and needn't be a level. Weight in a distant band can pull a mark far out, and the centre too.", "Densities of states are of both spins, and are converged to about 5%, except beside narrow peaks and in dips. Those at the Fermi level are averaged over about 0.1 eV, so beside a steep edge they take in its tail.", "The rest of the states lies in shells that aren't named, such as most elements' outer s, or in no orbital, as between the atoms. Most metals' empty p shells aren't projected on, so their neighbours' counts and shares take in part of that weight.", "The empty d shell of Ba is projected on for the shares, and not for the counts.", "The d shell of Ba is wide enough to take in part of the neighbours' states, so its weight at the Fermi level can be too high.", "These states are calculated without spin–orbit coupling, which would split Au 5d and Ba 5p."], "structure": {"cell": {"a": 7.731, "b": 9.671, "c": 7.935, "beta": 90.05}, "sites": [["Ba", "2m", 0.2624, 0, 0.6884], ["Ba", "2n", 0.2705, 0.5, 0.681], ["Ba", "4o", 0.2187, 0.243, 0.1723], ["Pd", "1a", 0, 0, 0], ["Ag", "2l", 0.5, 0.2466, 0.5], ["Au", "1b", 0, 0.5, 0]], "relaxed_in": "r²SCAN", "starting_structure": "a calculated one from the Alexandria database"}, "values": {"filled_shells": {"Ba 5p": {"electrons_per_atom": 6.0, "centre_eV": -14.66, "lower_mark_eV": -14.8, "upper_mark_eV": -14.5}, "Pd 4d": {"electrons_per_atom": 9.7, "centre_eV": -3.01, "lower_mark_eV": -3.1, "upper_mark_eV": -2.9}, "Ag 4d": {"electrons_per_atom": 9.9, "centre_eV": -5.22, "lower_mark_eV": -5.3, "upper_mark_eV": -5.2}, "Au 5d": {"electrons_per_atom": 9.8, "centre_eV": -4.9, "lower_mark_eV": -5.0, "upper_mark_eV": -4.8}}, "states_at_the_fermi_level_per_eV_per_atom": 0.86, "mean_states_per_eV_per_atom_in_ranges_from_the_fermi_level": {"−1.5 to 0 eV": 0.61, "−0.3 to 0 eV": 0.62, "0 to 0.3 eV": 0.97, "0 to 1.5 eV": 1.56}, "shares_at_the_fermi_level_percent": {"Ba 5d": 66, "the rest": 33}, "states_at_the_fermi_level_per_eV_per_atom_of_its_element": {"Ba 5d": 0.85, "Pd 4d": 0.047, "Ag 4d": 0.02, "Au 5d": 0.021}}, "ground_state": {"method": "r²SCAN", "program": "our DFT code", "energy_above_hull_meV_per_atom": 29, "magnetic_order": "none"}, "notes_on_the_results": {"notes": ["Within 1.5 eV of the Fermi level the density of states, per eV and atom and averaged over about 0.1 eV, is highest (2.39) at +0.60 eV. It stays above half of that from +0.38 to +1.43 eV. Unaveraged, it is under 0.002, as in a gap or a very light band, from about −1.78 to −1.43 eV."]}, "run_times": {"this_property": ["Our DFT code, r²SCAN single point with density of states, 2 runs (12 atoms, 100 k-points, 567-point k-mesh for the density of states): 70 to 74 s each on 16 vCPUs (AMD EPYC).", "Of these, the runs added for the analysis of the shells (methods run: r²SCAN) used 20 vCPU-minutes.", "Of these, the runs added for the analysis of the Fermi level (methods run: r²SCAN) used 19 vCPU-minutes.", "A calculation may also rest on runs that weren't added for it."]}}